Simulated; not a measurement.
{"formula": "Cu2RhTeO6", "space_group": "P-1", "property": "band gap", "method": {"name": "HSE06, without phonons or spin–orbit coupling, but for the values that name the coupling", "program": "dft", "known_error": "In our tests on nine magnetic oxides of copper, HSE06's gap was always wider than the measured one, by 1.4 eV on average."}, "notes": ["That is with the moments along c, and is only an estimate, since a magnet's band edges may be other states in the two methods.", "Coordinates of k are in the reciprocal axes of the conventional cell.", "The remaining notes are on the crystal's structure and ground state.", "r²SCAN binds monovalent Cu in oxides too weakly against divalent Cu and the metal, by about 0.1 eV for each Cu atom in our test against measurement. So it makes Cu₂O unstable against CuO and Cu, though the real one is stable.", "r²SCAN can choose the wrong magnetic order, or give one to a crystal that really has none."], "values": {"band_gap_eV": 1.47, "gap_type": "direct", "valence_top_at": "zone-boundary point k = (0.5, 0.5, 0)", "conduction_bottom_at": "zone-boundary point k = (0.5, 0.5, 0)", "least_direct_gap_eV": 1.47, "band_gap_with_spin_orbit_eV": 1.47, "sizes_of_the_largest_moments_within_atomic_spheres_μB": {"Cu": 0.55}}, "structure": {"cell": {"a": 5.382, "b": 6.984, "c": 7.386, "alpha": 75.72, "beta": 71.65, "gamma": 71.04}, "sites": [["Cu", "2i", 0.121, 0.1923, 0.354], ["Cu", "2i", 0.3073, 0.6951, 0.7547], ["Rh", "2i", 0.2475, 0.0948, 0.9121], ["Te", "2i", 0.2643, 0.7059, 0.2549], ["O", "2i", 0.1251, 0.1675, 0.6671], ["O", "2i", 0.1638, 0.8116, 0.9863], ["O", "2i", 0.2442, 0.6942, 0.5193], ["O", "2i", 0.2981, 0.4284, 0.2613], ["O", "2i", 0.3427, 0.0042, 0.1785], ["O", "2i", 0.3475, 0.3569, 0.8514]], "relaxed_in": "r²SCAN", "starting_structure": "a calculated one from the Alexandria database"}, "ground_state": {"method": "r²SCAN", "program": "dft", "energy_above_hull_meV_per_atom": 109, "band_gap_eV": 0.32, "band_gap_with_spin_orbit_eV": 0.32, "magnetic_order": "ferromagnetic"}, "notes_on_the_results": {"notes": ["Both edges belong to the minority spin.", "The valence bands are as high at a point near k = (0.5, 0.33, 0), to within 0.01 eV.", "Spin–orbit coupling doesn't change the gap in r²SCAN on this structure, and so is taken not to change HSE06's.", "The coupling changes the ground state's gap by at most a third, and on average narrows its direct gaps by under a third of the least one, so the bands are taken not to be inverted by it.", "The remaining notes are on the crystal's structure and ground state.", "The crystal's relaxation began in space group C2/c with 20 atoms in the primitive cell, and didn't keep that symmetry."]}, "run_times": {"this_property": ["HSE06 single point with band energies (20 atoms, 36 k-points, bands at 9 k-points, spin-polarised): 79 s on 16 vCPUs (AMD EPYC)."]}}